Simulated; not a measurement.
{"formula": "RbFeBr4", "space_group": "P2_1/m", "property": "Bader charges", "method": {"name": "r²SCAN+U+rVV10 (U = 2.5 eV on Fe), with Bader's analysis of the density", "program": "our DFT code", "known_error": "In our tests on over 100 crystals, our DFT code's and VASP's mean charges of an element differed by 0.01 e in the median, and by about 0.3 e at most, in perchlorates, where our DFT code's match a calculation with all the electrons."}, "notes": ["A Bader charge is not an oxidation state: in a salt it's usually smaller, and in an alloy it also counts how the atoms share the space.", "Our own script averages the atoms' charges, and gives any maximum of the density on a bond between two like atoms of a non-metal or metalloid to those atoms.", "The remaining notes are on the crystal's structure and ground state.", "In our tests on five chlorides and bromides, the gap in r²SCAN with a U was up to 1.5 eV too narrow.", "r²SCAN+U+rVV10 can choose the wrong magnetic order, or give one to a crystal that really has none."], "caution": "The crystal's structure or ground state is in some doubt; see the notes after the results.", "values": {"mean_charges_e": {"Rb": 0.86, "Fe": 1.43, "Br": -0.57}, "mean_basin_volumes_Å3": {"Rb": 28.2, "Fe": 12.3, "Br": 41.3}}, "structure": {"cell": {"a": 6.681, "b": 9.994, "c": 6.736, "beta": 99.4}, "sites": [["Rb", "2e", 0.0801, 0.25, 0.217], ["Fe", "2e", 0.5763, 0.25, 0.7162], ["Br", "2e", 0.2257, 0.25, 0.734], ["Br", "2e", 0.6098, 0.25, 0.3738], ["Br", "4f", 0.267, 0.5611, 0.1181]], "relaxed_in": "r²SCAN+U+rVV10 (U = 2.5 eV on Fe)", "starting_structure": "a calculated one from the Alexandria database"}, "ground_state": {"method": "r²SCAN+U+rVV10", "program": "our DFT code", "energy_above_hull_meV_per_atom": 24, "magnetic_order": "antiferromagnetic"}, "notes_on_the_results": {"notes": ["The basins leave out 7% of the cell, where the density is under 0.001 electrons per bohr³.", "The remaining notes are on the crystal's structure and ground state.", "The crystal's relaxation moved far from the starting structure.", "Another structure of this formula, one from our own calculations in space group P2_1/c, lies 15 meV per atom below the crystal."]}, "run_times": {"this_property": ["Our DFT code, r²SCAN+U+rVV10 single point with Bader charges (12 atoms, 90 k-points, spin-polarised): 94 s on 16 vCPUs (Intel Xeon)."]}}